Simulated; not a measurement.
{"material": "amorphous Si₀.₉Mg₀.₁O₁.₉ on 4H-SiC", "family": "amorphous insulators on GaN and silicon carbide", "design": {"channel": "4H-SiC", "host": "Si", "guest": "Mg", "share": 0.1, "nitrogen": 0}, "what": "one periodic stack of amorphous Si₀.₉Mg₀.₁O₁.₉ and 4H-SiC(0001), with two interfaces", "formula": "Mg4C120H24O84Si154", "method": "Quenched from the melt with the learned potential PET-MAD, and partly relaxed in r²SCAN with the channel's inner planes held. The barriers use this stack's line-up, HSE06 edges for the channel, and dielectric-dependent PBE0 edges for the vibrating glass. The channel is two mirrored halves, whose backs are capped with hydrogen and face each other across a gap.", "check_against_measurements": {"summary": "Barriers for holes were compared with 18 photoemission values from three groups, mostly of simple oxides on GaN. A change of insulator within one group's values was 0.63 eV off, against 1.03 eV for predicting no change, but among the metal oxides alone it was hardly better than predicting no change. Barriers for electrons failed the same check (1.6 eV off, no better than no change), and oxynitrides, the interface's own dipole and the other properties are unchecked.", "properties": {"barrier for holes": {"bar": "missed, with an error in a change of 0.63 eV, where 0.5 was allowed and predicting no change gives 1.03", "least_change_taken_as_resolved": "0.65 eV"}}, "failed": {"barrier for electrons": "an error in a change of 1.63 eV, against a bar of 0.50 and 1.60 for predicting no change"}}, "known_limit": "Against 12 measured cases on GaN and SiC, ten of this method's conduction edges were within about 0.8 eV, as often high as low. MgO's was about 3 eV too low, and that of an oxide of Al and Ti 1.5 eV too high. So a change in the barrier for electrons between insulators was no better than predicting none.", "caveats": ["By our own rule, a cell is partly crystallised if its cations' strongest Bragg peak is over half a perfect crystal's. Glassy ones have 0.15 to 0.4 of it, and some lie between.", "The hybrid's gaps of these glasses can miss those of real films by about 2 eV either way. Silica's is 9.9 eV against a measured 8.9 (Afanas'ev and Stesmans, 2000), and MgO's barriers on GaN are 2.3 eV for holes and 0.1 for electrons, against a measured 1.2 and 2.8 (Supardan and colleagues, 2019)."], "against_photoemission": "This very pair wasn't compared. In the check's SiO₂ on 4H-SiC, the insulator's conduction edge over the channel's valence edge is 0.13 eV above one group's measured value, and the barrier for holes is 0.88 eV above one group's measured value. This design may miss by another amount.", "quench_ps": 13.8, "partly_crystallised": false, "strongest_bragg_peak_of_the_cations": 0.252, "barriers_ev": {"electrons": 3.884, "holes": 1.848}, "r2scan_gap_at_one_k_point_ev": 1.819, "largest_force_left_ev_angstrom": 0.031, "structure_from_learned_potential": {"lattice_angstrom": [[9.228, 5.328, 0.0], [-9.228, 5.328, 0.0], [0.0, 0.0, 46.303]], "sites_fractional": [["Si", 0.9956, 0.5055, 0.5893], ["Si", 0.1646, 0.8379, 0.5921], ["Si", 0.0003, 0.0036, 0.5894], ["Si", 0.173, 0.3375, 0.5901], ["Si", 0.331, 0.6649, 0.5917], ["Si", 0.3283, 0.1638, 0.5904], ["Si", 0.5013, 0.4986, 0.5908], ["Si", 0.6679, 0.8407, 0.5928], ["Si", 0.4971, 0.0008, 0.5963], ["Si", 0.6569, 0.33, 0.5919], ["Si", 0.8306, 0.6697, 0.5932], ["Si", 0.8436, 0.1803, 0.5942], ["C", 0.1663, 0.6714, 0.5788], ["C", 0.3349, 0.0, 0.5787], ["C", 0.1663, 0.1693, 0.5766], ["C", 0.3369, 0.5034, 0.5774], ["C", 0.4977, 0.8359, 0.5804], ["C", 0.495, 0.3306, 0.577], ["C", 0.666, 0.6713, 0.5791], ["C", 0.8347, 0.0084, 0.5793], ["C", 0.668, 0.1665, 0.5813], ["C", 0.8252, 0.5001, 0.5782], ["C", 0.9975, 0.8339, 0.5779], ["C", 0.0045, 0.3401, 0.5781], ["Si", 0.167, 0.6681, 0.5375], ["Si", 0.3343, 0.9997, 0.5378], ["Si", 0.1669, 0.1673, 0.5365], ["Si", 0.3343, 0.5007, 0.5369], ["Si", 0.4994, 0.8342, 0.5384], ["Si", 0.4991, 0.3326, 0.5369], ["Si", 0.6668, 0.6678, 0.5378], ["Si", 0.8333, 0.002, 0.5378], ["Si", 0.6667, 0.1659, 0.5386], ["Si", 0.8311, 0.5001, 0.5374], ["Si", 0.9994, 0.8329, 0.5373], ["Si", 0.0003, 0.3338, 0.5372], ["C", 0.1667, 0.5, 0.524], ["C", 0.3333, 0.8333, 0.524], ["C", 0.1667, 1.0, 0.524], ["C", 0.3333, 0.3333, 0.524], ["C", 0.5, 0.6667, 0.524], ["C", 0.5, 0.1667, 0.524], ["C", 0.6667, 0.5, 0.524], ["C", 0.8333, 0.8333, 0.524], ["C", 0.6667, 1.0, 0.524], ["C", 0.8333, 0.3333, 0.524], ["C", 0.0, 0.6667, 0.524], ["C", 0.0, 0.1667, 0.524], ["Si", 0.1667, 0.5, 0.4831], ["Si", 0.3333, 0.8333, 0.4831], ["Si", 0.1667, 1.0, 0.4831], ["Si", 0.3333, 0.3333, 0.4831], ["Si", 0.5, 0.6667, 0.4831], ["Si", 0.5, 0.1667, 0.4831], ["Si", 0.6667, 0.5, 0.4831], ["Si", 0.8333, 0.8333, 0.4831], ["Si", 0.6667, 1.0, 0.4831], ["Si", 0.8333, 0.3333, 0.4831], ["Si", 0.0, 0.6667, 0.4831], ["Si", 0.0, 0.1667, 0.4831], ["C", 0.1667, 0.6667, 0.4695], ["C", 0.3333, 0.0, 0.4695], ["C", 0.1667, 0.1667, 0.4695], ["C", 0.3333, 0.5, 0.4695], ["C", 0.5, 0.8333, 0.4695], ["C", 0.5, 0.3333, 0.4695], ["C", 0.6667, 0.6667, 0.4695], ["C", 0.8333, 0.0, 0.4695], ["C", 0.6667, 0.1667, 0.4695], ["C", 0.8333, 0.5, 0.4695], ["C", 0.0, 0.8333, 0.4695], ["C", 0.0, 0.3333, 0.4695], ["Si", 0.1667, 0.6667, 0.4287], ["Si", 0.3333, 0.0, 0.4287], ["Si", 0.1667, 0.1667, 0.4287], ["Si", 0.3333, 0.5, 0.4287], ["Si", 0.5, 0.8333, 0.4287], ["Si", 0.5, 0.3333, 0.4287], ["Si", 0.6667, 0.6667, 0.4287], ["Si", 0.8333, 0.0, 0.4287], ["Si", 0.6667, 0.1667, 0.4287], ["Si", 0.8333, 0.5, 0.4287], ["Si", 0.0, 0.8333, 0.4287], ["Si", 0.0, 0.3333, 0.4287], ["C", 1.0, 0.5, 0.4152], ["C", 0.1667, 0.8333, 0.4152], ["C", 0.0, 0.0, 0.4152], ["C", 0.1667, 0.3333, 0.4152], ["C", 0.3333, 0.6667, 0.4152], ["C", 0.3333, 0.1667, 0.4152], ["C", 0.5, 0.5, 0.4152], ["C", 0.6667, 0.8333, 0.4152], ["C", 0.5, 1.0, 0.4152], ["C", 0.6667, 0.3333, 0.4152], ["C", 0.8333, 0.6667, 0.4152], ["C", 0.8333, 0.1667, 0.4152], ["Si", 1.0, 0.5, 0.3743], ["Si", 0.1667, 0.8333, 0.3743], ["Si", 0.0, 0.0, 0.3743], ["Si", 0.1667, 0.3333, 0.3743], ["Si", 0.3333, 0.6667, 0.3743], ["Si", 0.3333, 0.1667, 0.3743], ["Si", 0.5, 0.5, 0.3743], ["Si", 0.6667, 0.8333, 0.3743], ["Si", 0.5, 1.0, 0.3743], ["Si", 0.6667, 0.3333, 0.3743], ["Si", 0.8333, 0.6667, 0.3743], ["Si", 0.8333, 0.1667, 0.3743], ["C", 0.1667, 0.6667, 0.3607], ["C", 0.3333, 0.0, 0.3607], ["C", 0.1667, 0.1667, 0.3607], ["C", 0.3333, 0.5, 0.3607], ["C", 0.5, 0.8333, 0.3607], ["C", 0.5, 0.3333, 0.3607], ["C", 0.6667, 0.6667, 0.3607], ["C", 0.8333, 0.0, 0.3607], ["C", 0.6667, 0.1667, 0.3607], ["C", 0.8333, 0.5, 0.3607], ["C", 0.0, 0.8333, 0.3607], ["C", 0.0, 0.3333, 0.3607], ["H", 0.1667, 0.6667, 0.3376], ["H", 0.3333, 0.0, 0.3376], ["H", 0.1667, 0.1667, 0.3376], ["H", 0.3333, 0.5, 0.3376], ["H", 0.5, 0.8333, 0.3376], ["H", 0.5, 0.3333, 0.3376], ["H", 0.6667, 0.6667, 0.3376], ["H", 0.8333, 0.0, 0.3376], ["H", 0.6667, 0.1667, 0.3376], ["H", 0.8333, 0.5, 0.3376], ["H", 0.0, 0.8333, 0.3376], ["H", 0.0, 0.3333, 0.3376], ["Si", 0.0007, 0.4989, 0.0027], ["Si", 0.1676, 0.8417, 0.9983], ["Si", 0.002, 0.0036, 0.0003], ["Si", 0.166, 0.3381, 0.0014], ["Si", 0.3427, 0.6749, 0.9978], ["Si", 0.3326, 0.1686, 0.0009], ["Si", 0.4965, 0.4964, 0.9997], ["Si", 0.6662, 0.8316, 0.9996], ["Si", 0.5001, 0.0077, 0.9981], ["Si", 0.6689, 0.3358, 0.0023], ["Si", 0.8374, 0.6661, 0.0007], ["Si", 0.834, 0.1682, 0.0011], ["C", 0.1699, 0.6711, 0.0104], ["C", 0.3336, 0.0018, 0.0136], ["C", 0.167, 0.1711, 0.0142], ["C", 0.3344, 0.5049, 0.0132], ["C", 0.503, 0.8402, 0.0127], ["C", 0.5001, 0.3332, 0.0138], ["C", 0.6674, 0.6643, 0.0127], ["C", 0.8333, 0.9999, 0.0127], ["C", 0.6671, 0.1675, 0.0135], ["C", 0.8367, 0.5018, 0.0155], ["C", 0.0006, 0.8354, 0.0135], ["C", 0.9995, 0.3341, 0.0154], ["Si", 0.168, 0.6682, 0.0537], ["Si", 0.3334, 0.9999, 0.0543], ["Si", 0.1667, 0.1674, 0.0547], ["Si", 0.3338, 0.5013, 0.0542], ["Si", 0.5004, 0.8348, 0.0538], ["Si", 0.4996, 0.3332, 0.0547], ["Si", 0.6667, 0.6661, 0.0541], ["Si", 0.8331, 0.9996, 0.0542], ["Si", 0.6662, 0.166, 0.0545], ["Si", 0.834, 0.5003, 0.0555], ["Si", 0.0003, 0.8338, 0.0544], ["Si", 0.9997, 0.3333, 0.0555], ["C", 0.1667, 0.5, 0.0679], ["C", 0.3333, 0.8333, 0.0679], ["C", 0.1667, 1.0, 0.0679], ["C", 0.3333, 0.3333, 0.0679], ["C", 0.5, 0.6667, 0.0679], ["C", 0.5, 0.1667, 0.0679], ["C", 0.6667, 0.5, 0.0679], ["C", 0.8333, 0.8333, 0.0679], ["C", 0.6667, 1.0, 0.0679], ["C", 0.8333, 0.3333, 0.0679], ["C", 0.0, 0.6667, 0.0679], ["C", 0.0, 0.1667, 0.0679], ["Si", 0.1667, 0.5, 0.1088], ["Si", 0.3333, 0.8333, 0.1088], ["Si", 0.1667, 1.0, 0.1088], ["Si", 0.3333, 0.3333, 0.1088], ["Si", 0.5, 0.6667, 0.1088], ["Si", 0.5, 0.1667, 0.1088], ["Si", 0.6667, 0.5, 0.1088], ["Si", 0.8333, 0.8333, 0.1088], ["Si", 0.6667, 1.0, 0.1088], ["Si", 0.8333, 0.3333, 0.1088], ["Si", 0.0, 0.6667, 0.1088], ["Si", 0.0, 0.1667, 0.1088], ["C", 0.1667, 0.6667, 0.1224], ["C", 0.3333, 0.0, 0.1224], ["C", 0.1667, 0.1667, 0.1224], ["C", 0.3333, 0.5, 0.1224], ["C", 0.5, 0.8333, 0.1224], ["C", 0.5, 0.3333, 0.1224], ["C", 0.6667, 0.6667, 0.1224], ["C", 0.8333, 0.0, 0.1224], ["C", 0.6667, 0.1667, 0.1224], ["C", 0.8333, 0.5, 0.1224], ["C", 0.0, 0.8333, 0.1224], ["C", 0.0, 0.3333, 0.1224], ["Si", 0.1667, 0.6667, 0.1631], ["Si", 0.3333, 0.0, 0.1631], ["Si", 0.1667, 0.1667, 0.1631], ["Si", 0.3333, 0.5, 0.1631], ["Si", 0.5, 0.8333, 0.1631], ["Si", 0.5, 0.3333, 0.1631], ["Si", 0.6667, 0.6667, 0.1631], ["Si", 0.8333, 0.0, 0.1631], ["Si", 0.6667, 0.1667, 0.1631], ["Si", 0.8333, 0.5, 0.1631], ["Si", 0.0, 0.8333, 0.1631], ["Si", 0.0, 0.3333, 0.1631], ["C", 1.0, 0.5, 0.1766], ["C", 0.1667, 0.8333, 0.1766], ["C", 0.0, 0.0, 0.1766], ["C", 0.1667, 0.3333, 0.1766], ["C", 0.3333, 0.6667, 0.1766], ["C", 0.3333, 0.1667, 0.1766], ["C", 0.5, 0.5, 0.1766], ["C", 0.6667, 0.8333, 0.1766], ["C", 0.5, 1.0, 0.1766], ["C", 0.6667, 0.3333, 0.1766], ["C", 0.8333, 0.6667, 0.1766], ["C", 0.8333, 0.1667, 0.1766], ["Si", 1.0, 0.5, 0.2175], ["Si", 0.1667, 0.8333, 0.2175], ["Si", 0.0, 0.0, 0.2175], ["Si", 0.1667, 0.3333, 0.2175], ["Si", 0.3333, 0.6667, 0.2175], ["Si", 0.3333, 0.1667, 0.2175], ["Si", 0.5, 0.5, 0.2175], ["Si", 0.6667, 0.8333, 0.2175], ["Si", 0.5, 1.0, 0.2175], ["Si", 0.6667, 0.3333, 0.2175], ["Si", 0.8333, 0.6667, 0.2175], ["Si", 0.8333, 0.1667, 0.2175], ["C", 0.1667, 0.6667, 0.2311], ["C", 0.3333, 0.0, 0.2311], ["C", 0.1667, 0.1667, 0.2311], ["C", 0.3333, 0.5, 0.2311], ["C", 0.5, 0.8333, 0.2311], ["C", 0.5, 0.3333, 0.2311], ["C", 0.6667, 0.6667, 0.2311], ["C", 0.8333, 0.0, 0.2311], ["C", 0.6667, 0.1667, 0.2311], ["C", 0.8333, 0.5, 0.2311], ["C", 0.0, 0.8333, 0.2311], ["C", 0.0, 0.3333, 0.2311], ["H", 0.1667, 0.6667, 0.2542], ["H", 0.3333, 0.0, 0.2542], ["H", 0.1667, 0.1667, 0.2542], ["H", 0.3333, 0.5, 0.2542], ["H", 0.5, 0.8333, 0.2542], ["H", 0.5, 0.3333, 0.2542], ["H", 0.6667, 0.6667, 0.2542], ["H", 0.8333, 0.0, 0.2542], ["H", 0.6667, 0.1667, 0.2542], ["H", 0.8333, 0.5, 0.2542], ["H", 0.0, 0.8333, 0.2542], ["H", 0.0, 0.3333, 0.2542], ["Si", 0.7849, 0.6509, 0.6631], ["O", 0.2378, 0.054, 0.7293], ["O", 0.7426, 0.6557, 0.8427], ["O", 0.1225, 0.0236, 0.6723], ["Si", 0.789, 0.2558, 0.6966], ["O", 0.5907, 0.643, 0.7556], ["O", 0.3406, 0.2021, 0.8727], ["O", 0.8531, 0.187, 0.9658], ["O", 0.5669, 0.9109, 0.925], ["O", 0.5764, 0.4225, 0.92], ["O", 0.8317, 0.4639, 0.9193], ["Si", 0.507, 0.9916, 0.6678], ["O", 0.7825, 0.4412, 0.8213], ["O", 0.5393, 0.6841, 0.8131], ["Si", 0.5144, 0.0314, 0.9272], ["O", 0.9953, 0.3188, 0.9173], ["Mg", 0.9775, 0.6875, 0.7739], ["O", 0.1934, 0.3465, 0.6257], ["Si", 0.255, 0.4939, 0.6465], ["O", 0.6171, 0.1955, 0.9149], ["O", 0.1577, 0.8592, 0.6275], ["O", 0.6668, 0.2369, 0.782], ["O", 0.9521, 0.6219, 0.8656], ["Mg", 0.965, 0.9023, 0.701], ["O", 0.1108, 0.3818, 0.7381], ["Si", 0.4611, 0.4667, 0.9301], ["O", 0.5114, 0.2411, 0.8266], ["O", 0.0204, 0.015, 0.6247], ["O", 0.5058, 0.1504, 0.7345], ["O", 0.3132, 0.1568, 0.9659], ["Si", 0.3726, 0.8064, 0.7692], ["O", 0.3756, 0.9797, 0.6881], ["Si", 0.1271, 0.4831, 0.7671], ["O", 0.6814, 0.4794, 0.6684], ["O", 0.168, 0.8732, 0.9632], ["Si", 0.5494, 0.3833, 0.6475], ["O", 0.3856, 0.3857, 0.7735], ["O", 0.3669, 0.5111, 0.671], ["O", 0.918, 0.2146, 0.6979], ["Si", 0.6964, 0.0357, 0.8554], ["O", 0.1438, 0.3796, 0.7916], ["O", 0.5449, 0.8549, 0.7693], ["O", 0.4354, 0.4323, 0.7191], ["Si", 0.5189, 0.7614, 0.9419], ["O", 0.2867, 0.6313, 0.7659], ["O", 0.6837, 0.4042, 0.8714], ["Si", 0.3614, 0.0116, 0.7227], ["O", 0.7349, 0.9109, 0.8457], ["O", 0.0414, 0.3973, 0.8628], ["O", 0.9786, 0.5089, 0.6241], ["Si", 0.1588, 0.0029, 0.6406], ["O", 0.8183, 0.1336, 0.8792], ["Mg", 0.1159, 0.5983, 0.8696], ["O", 0.3711, 0.6954, 0.9627], ["O", 0.8861, 0.2248, 0.6307], ["Si", 0.8026, 0.5415, 0.8503], ["O", 0.9989, 0.8548, 0.75], ["Si", 0.1028, 0.026, 0.7509], ["Si", 0.353, 0.3757, 0.6895], ["Si", 0.2374, 0.2981, 0.792], ["O", 0.5077, 0.6325, 0.9218], ["O", 0.1048, 0.447, 0.6631], ["O", 0.1519, 0.1338, 0.7781], ["O", 0.4872, 0.0002, 0.6323], ["Si", 0.9945, 0.3211, 0.9507], ["O", 0.3081, 0.3459, 0.9169], ["Si", 0.9862, 0.2633, 0.8829], ["O", 0.8282, 0.674, 0.628], ["O", 0.6345, 0.4259, 0.7516], ["O", 0.2487, 0.0298, 0.8259], ["O", 0.4166, 0.2936, 0.67], ["Si", 0.8319, 0.4909, 0.9526], ["O", 0.3336, 0.8705, 0.7407], ["Si", 0.6452, 0.2795, 0.7502], ["O", 0.6905, 0.3565, 0.9675], ["Si", 0.2186, 0.8669, 0.8211], ["O", 0.532, 0.9489, 0.8673], ["O", 0.6549, 0.8129, 0.9649], ["O", 0.0122, 0.0851, 0.7304], ["O", 0.8542, 0.6423, 0.9655], ["O", 0.6604, 0.6959, 0.6684], ["Si", 0.3499, 0.1905, 0.8376], ["O", 0.503, 0.4755, 0.6256], ["Mg", 0.0017, 0.1282, 0.6595], ["O", 0.9176, 0.7246, 0.6837], ["Si", 0.3676, 0.853, 0.8803], ["O", 0.0857, 0.1862, 0.8829], ["O", 0.7746, 0.8292, 0.7943], ["O", 0.3027, 0.1403, 0.6254], ["Si", 0.5106, 0.4714, 0.7504], ["O", 0.775, 0.3051, 0.7283], ["Si", 0.056, 0.2456, 0.7179], ["O", 0.4714, 0.4738, 0.9654], ["O", 0.0617, 0.7641, 0.8097], ["Si", 0.6814, 0.8521, 0.6624], ["Si", 0.6697, 0.3613, 0.9044], ["O", 0.3174, 0.6389, 0.6269], ["O", 0.1776, 0.2718, 0.6933], ["Si", 0.1699, 0.0206, 0.9508], ["Si", 0.9496, 0.3888, 0.6477], ["O", 0.2982, 0.6935, 0.8925], ["O", 0.7041, 0.1507, 0.8311], ["O", 0.3384, 0.8685, 0.798], ["O", 0.6474, 0.1324, 0.6809], ["O", 0.176, 0.0564, 0.9174], ["O", 0.3708, 0.9618, 0.9072], ["O", 0.2552, 0.8242, 0.853], ["O", 0.6816, 0.8699, 0.6271], ["O", 0.1423, 0.3483, 0.9663], ["O", 0.5403, 0.861, 0.6731], ["O", 0.0231, 0.0102, 0.9652], ["Si", 0.7058, 0.7691, 0.8275], ["Si", 0.6691, 0.2687, 0.8165], ["O", 0.0046, 0.5238, 0.7682], ["O", 0.9757, 0.4701, 0.9649], ["O", 0.6183, 0.3085, 0.6266], ["O", 0.2854, 0.2877, 0.8244], ["Si", 0.2292, 0.2001, 0.8967], ["Si", 0.6081, 0.7543, 0.7811], ["O", 0.85, 0.3846, 0.6732], ["O", 0.4976, 0.0326, 0.9631], ["O", 0.8349, 0.9633, 0.6763]]}, "structure_after_r2scan": {"lattice_angstrom": [[9.228, 5.328, 0.0], [-9.228, 5.328, 0.0], [0.0, 0.0, 46.303]], "sites_fractional": [["Si", 0.9953, 0.5024, 0.5895], ["Si", 0.1652, 0.835, 0.5919], ["Si", 0.0006, 0.001, 0.5898], ["Si", 0.1733, 0.3354, 0.59], ["Si", 0.3316, 0.6623, 0.5919], ["Si", 0.3283, 0.1611, 0.5903], ["Si", 0.502, 0.4963, 0.5907], ["Si", 0.6685, 0.8372, 0.5929], ["Si", 0.4981, 0.9982, 0.5961], ["Si", 0.6576, 0.3276, 0.5915], ["Si", 0.831, 0.667, 0.593], ["Si", 0.8437, 0.1774, 0.5941], ["C", 0.1665, 0.6685, 0.5789], ["C", 0.3357, 0.998, 0.5785], ["C", 0.166, 0.1671, 0.5767], ["C", 0.3375, 0.5013, 0.5773], ["C", 0.4985, 0.8334, 0.5804], ["C", 0.4951, 0.3283, 0.5768], ["C", 0.6664, 0.669, 0.579], ["C", 0.8349, 0.0057, 0.5794], ["C", 0.6685, 0.1644, 0.581], ["C", 0.826, 0.4982, 0.578], ["C", 0.9978, 0.8319, 0.5779], ["C", 0.0048, 0.338, 0.578], ["Si", 0.167, 0.6676, 0.5376], ["Si", 0.3345, 0.9994, 0.5378], ["Si", 0.1668, 0.167, 0.5367], ["Si", 0.3345, 0.5004, 0.5371], ["Si", 0.4994, 0.8335, 0.5385], ["Si", 0.4988, 0.3321, 0.5369], ["Si", 0.6667, 0.6673, 0.5379], ["Si", 0.8335, 0.0016, 0.5379], ["Si", 0.6669, 0.1654, 0.5386], ["Si", 0.8311, 0.4997, 0.5375], ["Si", 0.9993, 0.8325, 0.5374], ["Si", 0.0004, 0.3335, 0.5373], ["C", 0.1667, 0.5, 0.524], ["C", 0.3333, 0.8333, 0.524], ["C", 0.1667, 1.0, 0.524], ["C", 0.3333, 0.3333, 0.524], ["C", 0.5, 0.6667, 0.524], ["C", 0.5, 0.1667, 0.524], ["C", 0.6667, 0.5, 0.524], ["C", 0.8333, 0.8333, 0.524], ["C", 0.6667, 1.0, 0.524], ["C", 0.8333, 0.3333, 0.524], ["C", 0.0, 0.6667, 0.524], ["C", 0.0, 0.1667, 0.524], ["Si", 0.1667, 0.5, 0.4831], ["Si", 0.3333, 0.8333, 0.4831], ["Si", 0.1667, 1.0, 0.4831], ["Si", 0.3333, 0.3333, 0.4831], ["Si", 0.5, 0.6667, 0.4831], ["Si", 0.5, 0.1667, 0.4831], ["Si", 0.6667, 0.5, 0.4831], ["Si", 0.8333, 0.8333, 0.4831], ["Si", 0.6667, 1.0, 0.4831], ["Si", 0.8333, 0.3333, 0.4831], ["Si", 0.0, 0.6667, 0.4831], ["Si", 0.0, 0.1667, 0.4831], ["C", 0.1667, 0.6667, 0.4695], ["C", 0.3333, 0.0, 0.4695], ["C", 0.1667, 0.1667, 0.4695], ["C", 0.3333, 0.5, 0.4695], ["C", 0.5, 0.8333, 0.4695], ["C", 0.5, 0.3333, 0.4695], ["C", 0.6667, 0.6667, 0.4695], ["C", 0.8333, 0.0, 0.4695], ["C", 0.6667, 0.1667, 0.4695], ["C", 0.8333, 0.5, 0.4695], ["C", 0.0, 0.8333, 0.4695], ["C", 0.0, 0.3333, 0.4695], ["Si", 0.1667, 0.6667, 0.4287], ["Si", 0.3333, 0.0, 0.4287], ["Si", 0.1667, 0.1667, 0.4287], ["Si", 0.3333, 0.5, 0.4287], ["Si", 0.5, 0.8333, 0.4287], ["Si", 0.5, 0.3333, 0.4287], ["Si", 0.6667, 0.6667, 0.4287], ["Si", 0.8333, 0.0, 0.4287], ["Si", 0.6667, 0.1667, 0.4287], ["Si", 0.8333, 0.5, 0.4287], ["Si", 0.0, 0.8333, 0.4287], ["Si", 0.0, 0.3333, 0.4287], ["C", 1.0, 0.5, 0.4152], ["C", 0.1667, 0.8333, 0.4152], ["C", 0.0, 0.0, 0.4152], ["C", 0.1667, 0.3333, 0.4152], ["C", 0.3333, 0.6667, 0.4152], ["C", 0.3333, 0.1667, 0.4152], ["C", 0.5, 0.5, 0.4152], ["C", 0.6667, 0.8333, 0.4152], ["C", 0.5, 1.0, 0.4152], ["C", 0.6667, 0.3333, 0.4152], ["C", 0.8333, 0.6667, 0.4152], ["C", 0.8333, 0.1667, 0.4152], ["Si", 1.0, 0.5, 0.3743], ["Si", 0.1667, 0.8333, 0.3743], ["Si", 0.0, 0.0, 0.3743], ["Si", 0.1667, 0.3333, 0.3743], ["Si", 0.3333, 0.6667, 0.3743], ["Si", 0.3333, 0.1667, 0.3743], ["Si", 0.5, 0.5, 0.3743], ["Si", 0.6667, 0.8333, 0.3743], ["Si", 0.5, 1.0, 0.3743], ["Si", 0.6667, 0.3333, 0.3743], ["Si", 0.8333, 0.6667, 0.3743], ["Si", 0.8333, 0.1667, 0.3743], ["C", 0.1667, 0.6667, 0.3607], ["C", 0.3333, 0.0, 0.3607], ["C", 0.1667, 0.1667, 0.3607], ["C", 0.3333, 0.5, 0.3607], ["C", 0.5, 0.8333, 0.3607], ["C", 0.5, 0.3333, 0.3607], ["C", 0.6667, 0.6667, 0.3607], ["C", 0.8333, 0.0, 0.3607], ["C", 0.6667, 0.1667, 0.3607], ["C", 0.8333, 0.5, 0.3607], ["C", 0.0, 0.8333, 0.3607], ["C", 0.0, 0.3333, 0.3607], ["H", 0.1667, 0.6667, 0.3376], ["H", 0.3333, 0.0, 0.3376], ["H", 0.1667, 0.1667, 0.3376], ["H", 0.3333, 0.5, 0.3376], ["H", 0.5, 0.8333, 0.3376], ["H", 0.5, 0.3333, 0.3376], ["H", 0.6667, 0.6667, 0.3376], ["H", 0.8333, 0.0, 0.3376], ["H", 0.6667, 0.1667, 0.3376], ["H", 0.8333, 0.5, 0.3376], ["H", 0.0, 0.8333, 0.3376], ["H", 0.0, 0.3333, 0.3376], ["Si", 0.9995, 0.4962, 0.0023], ["Si", 0.1665, 0.8387, 0.9984], ["Si", 0.0008, 0.0009, 0.0002], ["Si", 0.1645, 0.3354, 0.0011], ["Si", 0.3414, 0.6718, 0.9977], ["Si", 0.3312, 0.1658, 0.0008], ["Si", 0.4947, 0.4933, 0.9995], ["Si", 0.6648, 0.8285, 0.9995], ["Si", 0.4985, 0.0042, 0.9979], ["Si", 0.6673, 0.3332, 0.0021], ["Si", 0.8359, 0.6633, 0.0004], ["Si", 0.8323, 0.1654, 0.0011], ["C", 0.1688, 0.6686, 0.0103], ["C", 0.3329, 0.9995, 0.0136], ["C", 0.1659, 0.1692, 0.0141], ["C", 0.3331, 0.5022, 0.0131], ["C", 0.5019, 0.8376, 0.0127], ["C", 0.4989, 0.3309, 0.0138], ["C", 0.6661, 0.6616, 0.0125], ["C", 0.832, 0.9973, 0.0126], ["C", 0.6656, 0.1651, 0.0134], ["C", 0.8357, 0.4994, 0.0153], ["C", 0.999, 0.8326, 0.0135], ["C", 0.9984, 0.3321, 0.0153], ["Si", 0.1676, 0.6676, 0.0535], ["Si", 0.3333, 0.9995, 0.0541], ["Si", 0.1665, 0.1672, 0.0545], ["Si", 0.3335, 0.5008, 0.054], ["Si", 0.5002, 0.8344, 0.0537], ["Si", 0.4994, 0.3326, 0.0545], ["Si", 0.6664, 0.6654, 0.0539], ["Si", 0.8329, 0.9991, 0.054], ["Si", 0.6658, 0.1655, 0.0543], ["Si", 0.8339, 0.5, 0.0553], ["Si", 0.9998, 0.8332, 0.0542], ["Si", 0.9995, 0.333, 0.0553], ["C", 0.1667, 0.5, 0.0679], ["C", 0.3333, 0.8333, 0.0679], ["C", 0.1667, 1.0, 0.0679], ["C", 0.3333, 0.3333, 0.0679], ["C", 0.5, 0.6667, 0.0679], ["C", 0.5, 0.1667, 0.0679], ["C", 0.6667, 0.5, 0.0679], ["C", 0.8333, 0.8333, 0.0679], ["C", 0.6667, 1.0, 0.0679], ["C", 0.8333, 0.3333, 0.0679], ["C", 0.0, 0.6667, 0.0679], ["C", 0.0, 0.1667, 0.0679], ["Si", 0.1667, 0.5, 0.1088], ["Si", 0.3333, 0.8333, 0.1088], ["Si", 0.1667, 1.0, 0.1088], ["Si", 0.3333, 0.3333, 0.1088], ["Si", 0.5, 0.6667, 0.1088], ["Si", 0.5, 0.1667, 0.1088], ["Si", 0.6667, 0.5, 0.1088], ["Si", 0.8333, 0.8333, 0.1088], ["Si", 0.6667, 1.0, 0.1088], ["Si", 0.8333, 0.3333, 0.1088], ["Si", 0.0, 0.6667, 0.1088], ["Si", 0.0, 0.1667, 0.1088], ["C", 0.1667, 0.6667, 0.1224], ["C", 0.3333, 0.0, 0.1224], ["C", 0.1667, 0.1667, 0.1224], ["C", 0.3333, 0.5, 0.1224], ["C", 0.5, 0.8333, 0.1224], ["C", 0.5, 0.3333, 0.1224], ["C", 0.6667, 0.6667, 0.1224], ["C", 0.8333, 0.0, 0.1224], ["C", 0.6667, 0.1667, 0.1224], ["C", 0.8333, 0.5, 0.1224], ["C", 0.0, 0.8333, 0.1224], ["C", 0.0, 0.3333, 0.1224], ["Si", 0.1667, 0.6667, 0.1631], ["Si", 0.3333, 0.0, 0.1631], ["Si", 0.1667, 0.1667, 0.1631], ["Si", 0.3333, 0.5, 0.1631], ["Si", 0.5, 0.8333, 0.1631], ["Si", 0.5, 0.3333, 0.1631], ["Si", 0.6667, 0.6667, 0.1631], ["Si", 0.8333, 0.0, 0.1631], ["Si", 0.6667, 0.1667, 0.1631], ["Si", 0.8333, 0.5, 0.1631], ["Si", 0.0, 0.8333, 0.1631], ["Si", 0.0, 0.3333, 0.1631], ["C", 1.0, 0.5, 0.1766], ["C", 0.1667, 0.8333, 0.1766], ["C", 0.0, 0.0, 0.1766], ["C", 0.1667, 0.3333, 0.1766], ["C", 0.3333, 0.6667, 0.1766], ["C", 0.3333, 0.1667, 0.1766], ["C", 0.5, 0.5, 0.1766], ["C", 0.6667, 0.8333, 0.1766], ["C", 0.5, 1.0, 0.1766], ["C", 0.6667, 0.3333, 0.1766], ["C", 0.8333, 0.6667, 0.1766], ["C", 0.8333, 0.1667, 0.1766], ["Si", 1.0, 0.5, 0.2175], ["Si", 0.1667, 0.8333, 0.2175], ["Si", 0.0, 0.0, 0.2175], ["Si", 0.1667, 0.3333, 0.2175], ["Si", 0.3333, 0.6667, 0.2175], ["Si", 0.3333, 0.1667, 0.2175], ["Si", 0.5, 0.5, 0.2175], ["Si", 0.6667, 0.8333, 0.2175], ["Si", 0.5, 1.0, 0.2175], ["Si", 0.6667, 0.3333, 0.2175], ["Si", 0.8333, 0.6667, 0.2175], ["Si", 0.8333, 0.1667, 0.2175], ["C", 0.1667, 0.6667, 0.2311], ["C", 0.3333, 0.0, 0.2311], ["C", 0.1667, 0.1667, 0.2311], ["C", 0.3333, 0.5, 0.2311], ["C", 0.5, 0.8333, 0.2311], ["C", 0.5, 0.3333, 0.2311], ["C", 0.6667, 0.6667, 0.2311], ["C", 0.8333, 0.0, 0.2311], ["C", 0.6667, 0.1667, 0.2311], ["C", 0.8333, 0.5, 0.2311], ["C", 0.0, 0.8333, 0.2311], ["C", 0.0, 0.3333, 0.2311], ["H", 0.1667, 0.6667, 0.2542], ["H", 0.3333, 0.0, 0.2542], ["H", 0.1667, 0.1667, 0.2542], ["H", 0.3333, 0.5, 0.2542], ["H", 0.5, 0.8333, 0.2542], ["H", 0.5, 0.3333, 0.2542], ["H", 0.6667, 0.6667, 0.2542], ["H", 0.8333, 0.0, 0.2542], ["H", 0.6667, 0.1667, 0.2542], ["H", 0.8333, 0.5, 0.2542], ["H", 0.0, 0.8333, 0.2542], ["H", 0.0, 0.3333, 0.2542], ["Si", 0.7873, 0.6423, 0.6629], ["O", 0.2424, 0.044, 0.7297], ["O", 0.7369, 0.6356, 0.8418], ["O", 0.1242, 0.013, 0.6726], ["Si", 0.7909, 0.2456, 0.6965], ["O", 0.5841, 0.6249, 0.7551], ["O", 0.3403, 0.1938, 0.873], ["O", 0.8506, 0.1824, 0.9659], ["O", 0.5662, 0.9028, 0.9248], ["O", 0.5731, 0.4137, 0.92], ["O", 0.8275, 0.4552, 0.9191], ["Si", 0.5089, 0.982, 0.6676], ["O", 0.7788, 0.4208, 0.8214], ["O", 0.5342, 0.666, 0.8126], ["Si", 0.5106, 0.0205, 0.927], ["O", 0.987, 0.3041, 0.9171], ["Mg", 0.9834, 0.6783, 0.7717], ["O", 0.1961, 0.3444, 0.6255], ["Si", 0.2559, 0.4899, 0.6465], ["O", 0.6124, 0.1852, 0.9149], ["O", 0.1587, 0.8535, 0.6272], ["O", 0.6642, 0.2193, 0.7818], ["O", 0.9489, 0.6061, 0.8648], ["Mg", 0.967, 0.8885, 0.7013], ["O", 0.1212, 0.3789, 0.7368], ["Si", 0.4578, 0.4582, 0.93], ["O", 0.5075, 0.2223, 0.8265], ["O", 0.0214, 0.0101, 0.625], ["O", 0.5093, 0.1346, 0.7338], ["O", 0.3104, 0.1517, 0.9659], ["Si", 0.3744, 0.7953, 0.7697], ["O", 0.3769, 0.9666, 0.6881], ["Si", 0.1289, 0.4711, 0.7668], ["O", 0.6834, 0.4709, 0.6681], ["O", 0.1659, 0.8683, 0.9633], ["Si", 0.5513, 0.3784, 0.647], ["O", 0.3819, 0.3662, 0.7731], ["O", 0.368, 0.5046, 0.6709], ["O", 0.9214, 0.2062, 0.6975], ["Si", 0.6915, 0.0156, 0.8552], ["O", 0.1401, 0.3614, 0.7906], ["O", 0.5459, 0.8415, 0.7691], ["O", 0.4318, 0.4156, 0.7187], ["Si", 0.5174, 0.7536, 0.9418], ["O", 0.2878, 0.6198, 0.7676], ["O", 0.6781, 0.3896, 0.8712], ["Si", 0.3627, 0.9974, 0.7227], ["O", 0.73, 0.8911, 0.8454], ["O", 0.0323, 0.3797, 0.8625], ["O", 0.9746, 0.5009, 0.6242], ["Si", 0.1596, 0.9959, 0.6406], ["O", 0.8125, 0.1136, 0.8792], ["Mg", 0.1127, 0.5819, 0.8689], ["O", 0.3703, 0.6901, 0.9627], ["O", 0.8865, 0.2195, 0.6304], ["Si", 0.7987, 0.5236, 0.8498], ["O", 0.998, 0.8448, 0.7479], ["Si", 0.1049, 0.0159, 0.7503], ["Si", 0.353, 0.3669, 0.6887], ["Si", 0.2348, 0.2811, 0.7919], ["O", 0.5062, 0.6245, 0.9219], ["O", 0.1058, 0.4438, 0.6628], ["O", 0.1498, 0.1155, 0.7787], ["O", 0.4892, 0.9938, 0.6321], ["Si", 0.991, 0.3146, 0.9504], ["O", 0.3048, 0.3374, 0.9167], ["Si", 0.9789, 0.2467, 0.8827], ["O", 0.8284, 0.6681, 0.6278], ["O", 0.6313, 0.4087, 0.7512], ["O", 0.2445, 0.0136, 0.8276], ["O", 0.4182, 0.287, 0.6692], ["Si", 0.8296, 0.4864, 0.9523], ["O", 0.3323, 0.8561, 0.7411], ["Si", 0.6455, 0.2643, 0.75], ["O", 0.6891, 0.3531, 0.9673], ["Si", 0.2195, 0.8539, 0.8209], ["O", 0.5273, 0.9288, 0.8672], ["O", 0.6528, 0.8066, 0.9649], ["O", 0.02, 0.0813, 0.7301], ["O", 0.8523, 0.6377, 0.9652], ["O", 0.6621, 0.6861, 0.6688], ["Si", 0.3478, 0.1763, 0.838], ["O", 0.5064, 0.4731, 0.6255], ["Mg", 0.003, 0.118, 0.6605], ["O", 0.9207, 0.7132, 0.6834], ["Si", 0.363, 0.836, 0.8803], ["O", 0.0822, 0.1739, 0.8831], ["O", 0.7703, 0.8093, 0.7939], ["O", 0.3013, 0.1343, 0.6252], ["Si", 0.5068, 0.4533, 0.75], ["O", 0.7771, 0.2921, 0.7285], ["Si", 0.0607, 0.2397, 0.7173], ["O", 0.4671, 0.4656, 0.9653], ["O", 0.066, 0.7531, 0.8077], ["Si", 0.6831, 0.8422, 0.6625], ["Si", 0.6653, 0.3509, 0.9044], ["O", 0.3183, 0.6349, 0.627], ["O", 0.1772, 0.263, 0.6917], ["Si", 0.1677, 0.0147, 0.9508], ["Si", 0.9497, 0.3822, 0.6477], ["O", 0.2925, 0.6775, 0.8929], ["O", 0.6988, 0.1302, 0.831], ["O", 0.3449, 0.8631, 0.7983], ["O", 0.6507, 0.1226, 0.6803], ["O", 0.1765, 0.0481, 0.9174], ["O", 0.3679, 0.9479, 0.9066], ["O", 0.2521, 0.8045, 0.8525], ["O", 0.6849, 0.8617, 0.6273], ["O", 0.1392, 0.3439, 0.9661], ["O", 0.5415, 0.851, 0.6729], ["O", 0.022, 0.0065, 0.9651], ["Si", 0.7008, 0.7499, 0.8269], ["Si", 0.665, 0.2491, 0.8164], ["O", 0.0054, 0.5105, 0.767], ["O", 0.9735, 0.4652, 0.9644], ["O", 0.6177, 0.3025, 0.626], ["O", 0.2844, 0.2736, 0.8243], ["Si", 0.2273, 0.1908, 0.8966], ["Si", 0.6039, 0.736, 0.7807], ["O", 0.8504, 0.376, 0.6736], ["O", 0.4942, 0.024, 0.9629], ["O", 0.8364, 0.9522, 0.6766]]}, "definitions": "The barrier for holes is the channel's valence edge less the insulator's, and that for electrons is the insulator's conduction edge less the channel's. By our own rule, the glass's valence edge passes over one filled level for every 20 anions, which in oxides usually puts it 0.2 to 0.7 eV under the highest, and with nitrogen can put it further. Its conduction edge passes over up to as many empty levels that are spread over fewer than ten atoms.", "run_times": ["r²SCAN and HSE06 on the channel's crystal (8 atoms): 8 s on 16 vCPUs (Intel Xeon).", "melt, quench and vibrations of the glass with PET-MAD, 6 runs (116 atoms): 1,085 to 1,237 s each on 4 vCPUs (Intel Xeon).", "r²SCAN relaxation of the glass in the DFT code, 6 runs (116 atoms): 180 to 485 s each on 16 vCPUs (AMD EPYC, Intel Xeon).", "levels of the glass in the DFT code, once with HSE06 and twice with dielectric-dependent PBE0, 6 runs (116 atoms): 208 to 313 s each on 16 vCPUs (AMD EPYC).", "melt and quench of the insulator on the channel with PET-MAD, 10 runs (290 atoms): 781 to 7,022 s each on 16 vCPUs (AMD EPYC, Intel Xeon).", "r²SCAN relaxation of the stack in the DFT code, 10 runs (386 atoms): 155 to 644 s each on 16 vCPUs (AMD EPYC, Intel Xeon)."]}